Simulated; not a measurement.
{"formula": "C10H15NO2S", "space_group": "P2_1", "property": "spin–orbit splittings at the band edges", "method": {"name": "r²SCAN with spin–orbit coupling", "program": "dft", "known_error": "In our tests on 11 semiconductors with no atom heavier than tellurium, r²SCAN's split-off energies were typically 5% under the measured ones (in Carrier and Wei, arXiv:cond-mat/0403409), while its gaps are usually too narrow, and its spin splittings have had only one test against measurement (Sakano et al., arXiv:1205.3005)."}, "notes": ["The bands, and so the gap, were made self-consistent with spin–orbit coupling, with no atom moved.", "Coordinates of k are in the reciprocal axes of the conventional cell.", "The remaining notes are on the crystal's structure and ground state.", "In a crystal of molecules, the gap in r²SCAN+rVV10 was typically 35 to 45% narrower than by G₀W₀ in our tests."], "structure": {"cell": {"a": 7.867, "b": 7.268, "c": 8.736, "beta": 94.41}, "sites": [["C", "2a", 0.0147, -0.008, 0.2838], ["C", "2a", 0.1021, 0.5313, 0.8631], ["C", "2a", 0.1113, 0.5, 0.5971], ["C", "2a", 0.1485, 0.7369, 0.8577], ["C", "2a", 0.2555, 0.226, 0.808], ["C", "2a", 0.272, 0.4341, 0.8294], ["C", "2a", 0.2699, 0.7457, 0.7265], ["C", "2a", 0.2841, 0.5411, 0.6763], ["C", "2a", 0.4222, 0.4727, 0.9454], ["C", "2a", 0.414, 0.4935, 0.5643], ["H", "2a", 0.0489, 0.4876, 0.9687], ["H", "2a", 0.0352, 0.8213, 0.8324], ["H", "2a", 0.0746, 0.8563, 0.2845], ["H", "2a", 0.117, 0.0926, 0.3047], ["H", "2a", 0.1583, 0.1843, 0.7187], ["H", "2a", 0.2112, 0.7833, 0.9666], ["H", "2a", 0.2236, 0.1627, 0.9157], ["H", "2a", 0.2203, 0.8327, 0.6313], ["H", "2a", 0.3773, 0.1673, 0.7799], ["H", "2a", 0.4024, 0.404, 0.0536], ["H", "2a", 0.3966, 0.7953, 0.7655], ["H", "2a", 0.4411, 0.6183, 0.9698], ["H", "2a", 0.4706, 0.358, 0.5855], ["H", "2a", 0.5146, 0.595, 0.5558], ["H", "2a", 0.4606, 0.9192, 0.0979], ["O", "2a", 0.3004, 0.6527, 0.2976], ["O", "2a", 0.3125, 0.3137, 0.3021], ["N", "2a", 0.0921, 0.4735, 0.4517], ["S", "2a", 0.2856, 0.4837, 0.3825]], "relaxed_in": "r²SCAN+rVV10", "starting_structure": "a measured one from the Crystallography Open Database"}, "values": {"r²SCAN_gap_without_the_coupling_eV": 4.99, "r²SCAN_gap_with_the_coupling_eV": 4.99, "valence_top_at": "near k = (0.5, 0.42, −0.5)", "conduction_bottom_at": "near k = (0, 0.25, 0)", "valence_spin_splitting_meV": 0, "conduction_spin_splitting_meV": 0}, "ground_state": {"method": "r²SCAN+rVV10", "program": "dft", "energy_above_hull_meV_per_atom": 166, "magnetic_order": "none"}, "notes_on_the_results": {"notes": ["Without the coupling, neither edge is a threefold level that lies clear of the other bands, so no split-off energy is given.", "Spins at the valence edge: the band's two branches lie within 1 meV of each other. The edge lies 0.072 Å⁻¹ from the zone-boundary point k = (0.5, 0.5, −0.5), where time reversal makes them meet, and 1.3 meV higher than the band there. That is more than the splitting, so the edge has been moved by something else, and no linear coefficient describes it.", "Spins at the conduction edge: the band's two branches lie within 1 meV of each other. The edge is a valley away from the k-points at which time reversal makes them meet, so it has no linear coefficient.", "The remaining notes are on the crystal's structure and ground state.", "Its volume ends 8% smaller and its cell's b ends 6% shorter than in the measured structure from which it began. The calculation leaves out thermal and zero-point expansion."]}, "run_times": {"this_property": ["r²SCAN single point, 2 runs (58 atoms): 10 s (24 k-points) and 24 s (80 k-points) on 16 vCPUs (Intel Xeon).", "r²SCAN single point with band energies, 3 runs (58 atoms, 24 k-points): from 21 s (bands at 71 k-points) to 35 s (bands at 51 k-points) on 16 vCPUs, summing to 85 s.", "r²SCAN+SOC single point with band energies (58 atoms, 24 k-points, with a search for the band edges over many further k-points): 81 s on 16 vCPUs (AMD EPYC).", "Together these used 53 vCPU-minutes."]}}